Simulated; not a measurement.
{"formula": "RbMg4Bi2Sb", "space_group": "P4/mmm", "property": "relaxed structure and formation energy", "method": {"name": "r²SCAN+rVV10", "program": "our DFT code"}, "notes": ["A learned potential took the relaxation's first steps, and DFT finished it. No distortion of lower symmetry was looked for, except any that an order of spins or orbitals brings, so the crystal may be unstable against one.", "The values with spin–orbit coupling rest on a further run, with no atom moved. All the others leave it out. In our tests on six compounds, our DFT code and VASP differed by 0.01 eV per atom on average in the coupling's effect on the formation energy.", "The hull is built from a list of measured and predicted phases of these elements, in the same method. Most of those were relaxed by a learned potential and then loosely by DFT, which in a few left the potential's cell as it was.", "Without spin–orbit coupling, which lowers free atoms of Tl, Pb, Bi and Po, the cohesive energy is too high.", "Our list of phases has no other structure of this formula, so none was compared.", "Its two gaps alone don't show whether spin–orbit coupling has inverted the bands.", "Without spin–orbit coupling, the gap in r²SCAN+rVV10 of a compound of Pb, Bi or Po can be far wider than the real one, as it is in PbTe and Bi₂Te₃.", "With spin–orbit coupling a gap in r²SCAN+rVV10 is usually too narrow, unless the bands are inverted, so it needn't be nearer the real one than the gap without."], "values": {"formation_energy_eV_per_atom": -0.522, "energy_above_hull_meV_per_atom": 0, "cohesive_energy_eV_per_atom": 2.52, "band_gap_eV": 1.04, "gap_is_direct": false, "least_direct_gap_eV": 1.14, "density_g_per_cm3": 4.76, "volume_Å3_per_atom": 31.48, "magnetic_order": "none", "formation_energy_with_spin_orbit_eV_per_atom": -0.505, "band_gap_with_spin_orbit_eV": 0.65, "least_direct_gap_with_spin_orbit_eV": 0.72, "dimensions_of_bonding": 3, "is_polar": false, "nearest_neighbours_Å": {"Mg–Bi": 2.88, "Mg–Sb": 2.99, "Rb–Bi": 3.98}, "neighbours": {"Rb": "8 Bi at 3.98 Å, 8 Mg at 4.48 Å and 4 Rb at 4.73 Å", "Mg": "2 Bi at 2.88 Å, 2 Sb at 2.99 Å and 5 Mg (4 at 3.35 and 1 at 3.64 Å)", "Bi": "4 Mg at 2.88 Å and 4 Rb at 3.98 Å", "Sb": "8 Mg at 2.99 Å [cube]"}, "lowest_mixture_of_other_formulas": [{"formula": "RbMg4Bi3", "space_group": "P4/mmm", "share_of_atoms": 0.667, "formation_energy_eV_per_atom": -0.465, "structure_is_from": "OQMD"}, {"formula": "Rb2Mg5Sb4", "space_group": "Cmcm", "share_of_atoms": 0.229, "formation_energy_eV_per_atom": -0.656, "structure_is_by_analogy": true}, {"formula": "Mg3Sb2", "space_group": "Ia-3", "share_of_atoms": 0.104, "formation_energy_eV_per_atom": -0.492, "structure_is_from": "the Materials Project"}], "energy_above_that_mixture_meV_per_atom": -11}, "structure": {"cell": {"a": 4.735, "c": 11.234}, "sites": [["Rb", "1a", 0, 0, 0], ["Mg", "4i", 0, 0.5, 0.3381], ["Bi", "2h", 0.5, 0.5, 0.1915], ["Sb", "1b", 0, 0, 0.5]], "relaxed_in": "r²SCAN+rVV10", "before_relaxation": {"source": "a calculated one from the Open Quantum Materials Database", "space_group": "P4/mmm", "cell": {"a": 4.777, "c": 11.35}, "sites": [["Rb", "1a", 0, 0, 0], ["Mg", "4i", 0, 0.5, 0.3375], ["Bi", "2h", 0.5, 0.5, 0.1895], ["Sb", "1b", 0, 0, 0.5]]}}, "notes_on_the_results": {"notes": ["The formation energy is relative to bcc Rb, hcp Mg, rhombohedral Bi and rhombohedral Sb.", "The Mg₃Sb₂ in the mixture lies 7 meV per atom below its usual form, which is in space group P-3m1 (COD 1539534).", "The relaxed crystal is itself among the listed phases, one from OQMD.", "No moments survive from a start with parallel spins.", "The band gap is indirect, from a point near k = (0.07, 0.07, 0) to M. The least direct gap lies at Γ. Here k is in the reciprocal axes of the conventional cell."], "on_the_method": {"known_error": "On compounds with a large volume per atom in our tests, it missed measured formation enthalpies by 0.06 eV per atom and volumes by 1.7% on average. Its competing phases and elements may have used any of our builds. Put on one zero, their energies agreed within 0.13 meV per atom in nine of ten, but about one magnetic run in fifty ended in another state."}}, "run_times": {"relaxation_and_ground_state": ["The learned potential PET-MAD, first guess at the structure, which DFT may not use (8 atoms): 18 s on 4 vCPUs (AMD EPYC).", "Our DFT code, r²SCAN+rVV10 single point, 3 runs (8 atoms): from 9 s (32 k-points) to 12 s (32 k-points, spin-polarised) on 4 vCPUs (Intel Xeon), summing to 32 s.", "Our DFT code, r²SCAN+rVV10 relaxation (8 atoms, 32 k-points, 5 steps): 13 s on 4 vCPUs (Intel Xeon).", "Our DFT code, r²SCAN+rVV10 single point with band energies, 5 runs (8 atoms, 32 k-points): from 9 s (bands at 13 k-points) to 13 s (bands at 46 k-points) on 4 vCPUs (Intel Xeon), summing to 57 s.", "Our DFT code, r²SCAN+rVV10+SOC single point with band energies, 2 runs (8 atoms, 32 k-points): 11 s (bands at 9 k-points) and 11 s (with a search for the band edges over many further k-points) on 16 vCPUs (Intel Xeon).", "Together these used 14 vCPU-minutes."]}}